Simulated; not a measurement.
{"formula": "Cs4Ag2SbP", "space_group": "Amm2", "property": "effective masses", "method": {"name": "r²SCAN+rVV10 without spin–orbit coupling or phonons, as the bare bands' conductivity masses, averaged over each edge's carriers at 300 K", "program": "The DFT code and BoltzTraP2 26.3.1", "known_error": "In our tests against HSE06 with spin–orbit coupling, r²SCAN's mean masses were 8% off for the electrons of 12 semiconductors and 13% off for the holes of nine, which were mostly too light."}, "notes": ["A carrier's mass is the harmonic mean over directions.", "The distance to the next band is the least at one k-point, among the states within 0.1 eV of the edge.", "Spin–orbit coupling on its heavy atoms can change the masses markedly.", "Coordinates of k are in the reciprocal axes of the conventional cell.", "The remaining notes are on the crystal's structure and ground state.", "The gap in r²SCAN+rVV10 is typically 20 to 30% too narrow, by our tests."], "values": {"electron_mass_mₑ": 0.44, "electron_masses_by_direction_mₑ": {"along c": 0.39, "along a": 0.4, "along b": 0.56}, "electron_density_of_states_mass_mₑ": 0.71, "effective_density_of_conduction_states_at_300_K_per_cm3": 1.5e+19, "conduction_bottom_at": "zone-boundary point k = (0, 0.5, 0.5)", "distance_to_the_next_conduction_band_eV": 0.38, "hole_mass_mₑ": 1.8, "hole_masses_by_direction_mₑ": {"along b": 1.0, "along a": 2.6, "along c": 3.2}, "hole_density_of_states_mass_mₑ": 1.7, "effective_density_of_valence_states_at_300_K_per_cm3": 5.6e+19, "valence_top_at": "Γ", "distance_to_the_next_valence_band_eV": 0.43}, "structure": {"cell": {"a": 6.588, "b": 11.25, "c": 8.079}, "sites": [["Cs", "4d", 0, 0.1643, 0], ["Cs", "4e", 0.5, 0.1743, 0.3], ["Ag", "4c", 0.2766, 0, 0.6745], ["Sb", "2a", 0, 0, 0.4297], ["P", "2b", 0.5, 0, 0.914]], "relaxed_in": "r²SCAN+rVV10", "starting_structure": "a calculated one from the Open Quantum Materials Database"}, "ground_state": {"method": "r²SCAN+rVV10", "program": "dft", "energy_above_hull_meV_per_atom": 11, "magnetic_order": "none"}, "run_times": {"this_property": ["r²SCAN+rVV10 single point with band energies (8 atoms, 36 k-points, bands at 39 k-points): 20 s on 4 vCPUs (Intel Xeon).", "r²SCAN+rVV10 single point with band energies, 5 runs (8 atoms, 36 k-points): from 12 s (bands at 78 k-points) to 46 s (bands at 320 k-points) on 16 vCPUs (Intel Xeon), summing to 2.7 min.", "BoltzTraP2, band interpolation and Boltzmann transport (8 atoms, 5 bands, 554 irreducible k-points): 10 s on 4 vCPUs (AMD EPYC).", "Together these used 45 vCPU-minutes."]}}